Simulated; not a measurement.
{"formula": "La2ZnRhO6", "space_group": "R-3", "property": "magnetic moments under pressure", "method": {"name": "r²SCAN, from cells of slightly less and more volume with the shape and atoms relaxed, at 0 K", "program": "dft", "known_error": "In our tests of r²SCAN on three strongly magnetic metals, the net moment's fall with pressure was within 12% of the measured one in two of them, but three times too small in YFe₂, and in 29 crystals whose d ln m/d ln V was 1 or more, another meta-GGA found no magnetic order in half, and typically differed by a factor of two in the rest."}, "notes": ["The remaining notes are on the crystal's structure and ground state.", "Without a U, r²SCAN can turn an insulating oxide or halide with moments into a metal.", "r²SCAN can give a metal moments that are too large, or that the real one lacks, and can choose the wrong order."], "caution": "The crystal's structure or ground state is in some doubt; see the notes after the results.", "values": {"log_moment_slope_with_log_volume": 0.13, "hydrostatic_bulk_modulus_GPa": 168}, "structure": {"cell": {"a": 5.674, "c": 13.287}, "sites": [["La", "6c", 0, 0, 0.2509], ["Zn", "3a", 0, 0, 0], ["Rh", "3b", 0, 0, 0.5], ["O", "18f", 0.007, 0.4244, 0.2494]], "relaxed_in": "r²SCAN", "starting_structure": "a calculated one from the Alexandria database"}, "ground_state": {"method": "r²SCAN", "program": "dft", "energy_above_hull_meV_per_atom": 12, "magnetic_order": "ferromagnetic", "kind_of_order_is_decided_in_this_method": false}, "notes_on_the_results": {"notes": ["With 2% less and more volume (steps of 0.02 in ln V), and the shape and atoms relaxed, in the same magnetic order, the pressure changes by +3.55 and −3.16 GPa, which is a bulk modulus of 168 GPa. Each 1% of volume changes a by 0.27% and c by 0.46%.", "The integral of the spin density's size, which is 0.11 μB per atom, changes by −0.31% when squeezed and by +0.20% when stretched, so d ln m/d ln V is 0.13. The net moment doesn't change.", "The remaining notes are on the crystal's structure and ground state.", "The crystal lies 12 meV per atom above another structure of this formula, a measured one (COD 1521887) in space group P2_1/c.", "The magnetic order is undecided, since the lowest states are too close to rank with confidence.", "A distortion to a lower symmetry strains the crystal by up to 0.9% and shifts atoms by up to 0.05 Å, which is averaged out in the structure that is given.", "The ground state leaves out spin–orbit coupling, which is strong on Rh, and can change or remove the moments, and with them the order and any gap."]}, "run_times": {"this_property": ["r²SCAN relaxation in a fixed cell, 11 runs (10 atoms, 9×9×9 k-mesh, spin-polarised): from 24 s (1 step) to 4.3 min (7 steps) on 16 vCPUs, summing to 24 min."]}}